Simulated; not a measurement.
{"step": "Ru(CH2CHCH2)2* + H* → Ru(CH2CHCH2)* + CH3CHCH2*", "face": "Ru(0001)", "about": "Part of a network of reactions for the thermal atomic layer deposition of Ru on itself. The slab was cut from the crystal at rev-vdW-DF2's lattice (a = 2.711, c = 4.276 Å), and is 6.4 Å thick, with its lowest 50% of atoms held. In rev-vdW-DF2's tests of this slab with Cl, CO and an adatom, a finer k-mesh than the energies' moved an energy of adsorption by up to 0.01 eV (0.5%), a wider cell (where the site was the same) by 0.01 eV (0.6%), and more held layers by 0.07 eV (3.3%), where the percentages are of those energies' mean size.", "method": "Plane-wave PAW DFT in our DFT code. rev-vdW-DF2 made the structures and vibrations, from starts that learned potentials proposed, and r²SCAN+rVV10, optB88-vdW and RPBE are single points on those structures. optB88-vdW is close kin to rev-vdW-DF2, so their agreement shows little, and RPBE has no dispersion, so it binds large fragments too weakly. A star marks what is adsorbed. Each fragment is alone in its cell on a clean face, where a film that grows is crowded and rough. Energies are electronic, with no zero-point energy unless they say so. The slab is Ru64, with its lowest 32 atoms held, in a cell of 1.02 nm² by 25 Å, with a dipole correction. Its k-mesh is 2×2 shifted for structures and 3×3 shifted for energies, which are extrapolated from a Gaussian smearing of 0.2 eV. Each energy had a search for lower electronic states. rev-vdW-DF2's also tested for a magnet, and the other methods have spin only where it found one. Wavenumbers are with the slab held still, so by the reduced mass the stretch of a bond to one of its atoms is too low, by up to about half where that atom is much the lighter. Reactants and products are each at their lowest found, and apart, from runs that aren't among those timed here. Atoms count as bonded within 1.22 times the sum of their covalent radii plus 0.1 Å, and hollows of different stacking aren't told apart.", "search": "The learned potential PET-MAD began 64 scans, and refined the lowest, which it also tried at 24 other places. Another learned potential climbed from 32 copies of the lowest tops. A second search began from a low pose of Ru(CH2CHCH2)2* that DFT had relaxed. DFT tried 2 of the lowest paths, and a lower one may exist. Moves between sites and conformers are taken to be faster than the step. One calculator jumped between all these structures, which is the likely cause of any warning on its trajectory's energy.", "known_errors": ["Against 15 barriers of small molecules on Ru, Rh, Ir and NiAl, derived from measurements (three are those of functionals that match molecular beams, one of them RPBE), the mean absolute error was 0.41 eV (46% of the mean size) in rev-vdW-DF2, 0.50 (55%) in r²SCAN+rVV10, 0.35 (39%) in optB88-vdW and 0.16 (18%) in RPBE. On average rev-vdW-DF2 put the 7 from the gas 0.56 eV (77%) too low, the 5 splittings on the surface 0.29 eV (31%) too low and the 3 recombinations 0.28 eV (22%) too high. In rev-vdW-DF2, 29 differences between them of over 0.2 eV (0.87 on average) were 58% off, and 86% had the right sign. So rev-vdW-DF2 missed our pass mark (0.2 eV and 25%, with differences under 50% off and 85% right in sign). RPBE met it. Trends between faces are barely tested. No measured case had a halogen, a precursor or a large ligand, or was on Mo or a silicide.", "In all 26 whole reactions that were checked against tabulated enthalpies (of metal halides, carbonyls and RuO₄), all four methods put the way from the gaseous precursor to the film too far uphill, by a mean 1.6 to 1.9 eV a molecule (47% to 57% of the mean size). Their spread doesn't show this error, and how it's shared among the steps is unknown.", "A random 162 steps were searched again on PET-MAD alone, about three times as hard and from another seed. In rev-vdW-DF2 its top was over 0.1 eV lower (about 14% of a typical barrier) in 24, and that much higher in 11. Only 10 of the lower ones were converged saddles that lead to the products, and those were at most 0.5 eV lower.", "As a test of the program alone, VASP made r²SCAN+rVV10 single points on the same structures for 1099 steps of smaller fragments without spin. Its barriers differed from our DFT code's by a mean 0.004 eV (0.6% of their mean size), and by at most 0.03."], "outcome": "The top is a saddle that was converged on DFT's forces, with a negative curvature along its mode. DFT relaxations from its two sides gave the structures before and after it. Those could stop at 0.05 eV/Å, so either may be a shelf and no true minimum.", "top_above_the_reactants_eV": {"rev-vdW-DF2": 1.57, "r²SCAN+rVV10": 1.81, "optB88-vdW": 1.42, "RPBE": 1.12, "range": "0.69 eV, 47% of their mean size (0.39 eV without RPBE)"}, "reaction_energy_eV": {"rev-vdW-DF2": 0.26, "r²SCAN+rVV10": 0.38, "optB88-vdW": 0.08, "RPBE": -0.45, "range": "0.83 eV, 284% of their mean size (0.30 eV without RPBE)", "signs": "differ, but only by RPBE's"}, "rates": {"about": "By transition-state theory, at kT/h over the highest in free energy of the top and the two sides, with no tunnelling, diffusion or count of equivalent paths. Where two fragments meet, a constant is per site, and is to be multiplied by both coverages. The adsorbate's atoms vibrate harmonically on a rigid slab, with imaginary modes and those under 50 cm⁻¹ raised to that, which understates the entropy of what is loosely bound.", "°C": [200, 300, 400], "forward": {"rev-vdW-DF2_zero_point_change_to_the_top_eV": 0.06, "rev-vdW-DF2_prefactor_over_the_top_at_300_°C_per_s": "4.2e+13", "log10_rate_constant_per_s": {"rev-vdW-DF2": [-3.8, -0.7, 1.5], "r²SCAN+rVV10": [-6.3, -2.8, -0.3], "optB88-vdW": [-2.3, 0.6, 2.6], "RPBE": [1.0, 3.3, 4.9], "range": [7.3, 6.1, 5.2], "range_without_RPBE": [4.0, 3.4, 2.9]}}, "backward": {"rev-vdW-DF2_zero_point_change_to_the_top_eV": -0.12, "rev-vdW-DF2_prefactor_over_the_top_at_300_°C_per_s": "1.2e+12", "log10_rate_constant_per_s": {"rev-vdW-DF2": [-0.7, 1.6, 3.2], "r²SCAN+rVV10": [-1.8, 0.6, 2.4], "optB88-vdW": [-1.0, 1.3, 3.0], "RPBE": [-3.4, -0.7, 1.3], "range": [2.7, 2.3, 1.9], "range_without_RPBE": [1.1, 1.0, 0.8]}}}, "in_rev-vdW-DF2": {"apart": {"Ru(CH2CHCH2)2*": "Ru to 4 Ru; C to 3 Ru; C to 1 Ru (×4)", "H*": "H to 3 Ru", "Ru(CH2CHCH2)*": "Ru to 3 Ru", "CH3CHCH2*": "C to 3 Ru; H to 1 Ru; C to 1 Ru"}, "along_the_path": {"before": {"eV_against_the_top_on_the_structures_mesh": -0.88, "parting_Ru1–C10_Å": 2.09, "forming_C10–H18_Å": 3.05, "bonded": "Ru to 4 Ru; C to 1 Ru (×2); H to 1 Ru (×2); C to 3 Ru"}, "top": {"eV_against_the_top_on_the_structures_mesh": 0.0, "parting_Ru1–C10_Å": 2.37, "forming_C10–H18_Å": 1.48, "bonded": "Ru to 3 Ru; C to 1 Ru; C to 2 Ru"}, "after": {"eV_against_the_top_on_the_structures_mesh": -1.12, "parting_Ru1–C10_Å": 3.95, "forming_C10–H18_Å": 1.1, "bonded": "Ru to 3 Ru; C to 2 Ru (×2); H to 1 Ru (×2)"}}, "at_the_top": {"bonds_to_the_slab_Å": {"Ru1–Ru(s)": [2.43, 2.67, 2.69], "C13–Ru(s)": [2.17], "C15–Ru(s)": [2.22, 2.47]}, "own_bonds_Å": {"Ru1–C2": 2.18, "Ru1–C5": 2.15, "C2–C5": 1.43, "Ru1–C7": 2.25, "C5–C7": 1.41, "Ru1–C10": 2.37, "C10–C13": 1.5, "C13–C15": 1.46, "Ru1–H18": 1.71}, "bader_charge_e": -0.24, "bader_charges_e": {"Ru1": 0.33, "C2": -0.15, "C5": -0.1, "C7": -0.12, "C10": -0.13, "C13": -0.1, "C15": -0.25}, "work_function_eV": {"clean": 5.3, "with_it": 4.17}, "d_band_centre_of_the_bonded_atoms_when_clean_eV": -1.46, "largest_move_of_a_slab_atom_Å": 0.1, "wavenumbers_cm-1": "930i 53 58 96 107 115 139 163 194 253 306 319 356 373 385 417 451 505 658 678 697 718 738 776 870 883 884 898 912 980 991 1039 1070 1129 1169 1171 1203 1272 1340 1367 1383 1434 1465 1642 2637 2870 2941 2958 3005 3010 3018 3038 3096 3097", "structure_Å": "Ru1 0.00 0.00 2.04; C2 -0.52 1.78 3.19; H3 -1.34 2.33 2.73; H4 0.33 2.40 3.47; C5 -0.81 0.60 3.94; H6 -0.17 0.29 4.78; C7 -1.77 -0.28 3.40; H8 -2.62 0.10 2.84; H9 -1.93 -1.27 3.86; C10 0.78 -2.03 2.98; H11 0.10 -1.88 3.83; H12 1.81 -2.05 3.37; C13 0.49 -3.29 2.22; H14 1.21 -4.10 2.43; C15 -0.84 -3.76 1.87; H16 -1.00 -4.86 2.06; H17 -1.71 -3.17 2.24; H18 1.31 -1.09 1.97; Ru(s) 1.66 -0.68 0.03; Ru(s) 0.26 1.77 0.05; Ru(s) -1.19 -0.66 0.03; Ru(s) 0.26 -3.05 0.08; Ru(s) -1.12 -5.36 0.02"}}, "run_times": ["a search for a fragment's poses with the learned potential PET-MAD (81 atoms): 751 s on 16 vCPUs (AMD EPYC).", "a search for a step's saddles with the learned potential PET-MAD, 2 runs (82 atoms): 3,715 to 4,593 s each on 16 vCPUs (AMD EPYC).", "rev-vdW-DF2 search for a saddle and its ends in our DFT code, with the learned potential PET-MAD choosing the steps, 2 runs (82 atoms): 763 to 1,511 s each on 16 vCPUs (AMD EPYC, Intel Xeon).", "rev-vdW-DF2 relaxation of a slab in our DFT code (64 atoms): 29 s on 16 vCPUs (AMD EPYC).", "rev-vdW-DF2 single point on a slab in our DFT code, with a search for lower electronic states, 3 runs (64 to 82 atoms): 18 to 328 s each on 16 vCPUs (AMD EPYC).", "r²SCAN+rVV10 single point on a slab in our DFT code, with a search for lower electronic states, 2 runs (64 to 82 atoms): 115 to 203 s each on 16 vCPUs (AMD EPYC).", "optB88-vdW single point on a slab in our DFT code, with a search for lower electronic states, 2 runs (64 to 82 atoms): 35 to 74 s each on 16 vCPUs (AMD EPYC).", "RPBE single point on a slab in our DFT code, with a search for lower electronic states, 2 runs (64 to 82 atoms): 31 to 103 s each on 16 vCPUs (AMD EPYC, Intel Xeon).", "searches for saddles and their ends with a learned potential, and not DFT (82 atoms): 25 s on one shared H100.", "rev-vdW-DF2 force constants of an adsorbate by finite differences in our DFT code, 3 runs (82 atoms): 492 to 663 s each on 16 vCPUs (AMD EPYC)."]}